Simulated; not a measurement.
{"formula": "Ti3CuIn", "space_group": "C2/m", "property": "electric field gradients and quadrupole couplings", "method": {"name": "r²SCAN", "program": "dft", "known_error": "In our tests on 74 crystals, none a known magnet or with a U, 83 quadrupole couplings lay typically 10% from the measured ones, but small ones can be far off, and in four salts with nearly degenerate d orbitals Fe's Mössbauer splittings were mostly 1.6 to 3 times too large."}, "notes": ["The gradients are for atoms at rest. Vzz is the tensor's principal value of largest size. A coupling is the size of eQVzz/h, for the isotope's tabulated quadrupole moment Q (Stone, IAEA, INDC(NDS)-0833, 2021). A site's number counts its element's sites in the structure's order.", "Spin–orbit coupling is left out, which can move the gradients at and beside In. In our tests it moved some heavy elements' by next to nothing, and Bi's in Bi₂Se₃ by over half.", "The gradients are those of the magnetic state, whose order, uneven filling of the orbitals or slight distortion can give a site a gradient or an asymmetry that the structure's symmetry forbids. Where it makes a site's atoms differ, the largest is given. An NQR line leaves out the hyperfine field of that order, which would split it.", "The remaining notes are on the crystal's structure and ground state.", "r²SCAN can give a metal moments that are too large, or that the real one lacks, and can choose the wrong order."], "caution": "Some of these results are doubtful; see the notes after them.", "structure": {"cell": {"a": 13.722, "b": 4.279, "c": 5.779, "beta": 88.45}, "sites": [["Ti", "4i", 0.0081, 0, 0.2364], ["Ti", "4i", 0.2012, 0, 0.7968], ["Ti", "4i", 0.3931, 0, -0.0077], ["Cu", "4i", 0.1984, 0, 0.2706], ["In", "4i", 0.3823, 0, 0.4868]], "relaxed_in": "r²SCAN", "starting_structure": "a calculated one from the Alexandria database"}, "values": {"sites": {"Ti1": {"Vzz_1e21_V_per_m2": 2.12, "asymmetry": 0.91, "isotope": "49Ti", "quadrupole_coupling_size_MHz": 12.7, "highest_NQR_line_MHz": 2.47}, "Ti2": {"Vzz_1e21_V_per_m2": -1.62, "asymmetry": 0.94, "isotope": "49Ti", "quadrupole_coupling_size_MHz": 9.65, "highest_NQR_line_MHz": 1.87}, "Ti3": {"Vzz_1e21_V_per_m2": 1.33, "asymmetry": 0.2, "isotope": "49Ti", "quadrupole_coupling_size_MHz": 7.92, "highest_NQR_line_MHz": 1.69}, "Cu": {"Vzz_1e21_V_per_m2": -2.13, "asymmetry": 0.6, "Vzz_axis": "at 89° to its shortest bond (to Ti)", "isotope": "63Cu", "quadrupole_coupling_size_MHz": 11.3, "highest_NQR_line_MHz": 5.99}, "In": {"Vzz_1e21_V_per_m2": 11.8, "asymmetry": 0.64, "isotope": "115In", "quadrupole_coupling_size_MHz": 220, "highest_NQR_line_MHz": 35.4}}}, "ground_state": {"method": "r²SCAN", "program": "dft", "energy_above_hull_meV_per_atom": 49, "magnetic_order": "antiferromagnetic"}, "notes_on_the_results": {"notes": ["By Löwdin's projections, Cu's d orbitals hold 9.67 electrons, and dxy + dx²−y² − (dxz + dyz)/2 − dz² is −0.03, with z along the axis of Vzz. These counts move charge from anions to cations, so they compare only between sites with like neighbours, and to about 0.03 electron. A positive imbalance makes Vzz more positive, but uneven p orbitals, which aren't counted, often outweigh it.", "At Ti1, Ti2, Ti3 and In, a coarser mesh of k-points may change the gradient by up to a quarter, or by 0.04 × 10²¹ V/m² where it is small.", "Where the asymmetry is near 1, Vzz's sign and axis say little."]}, "run_times": {"this_property": ["r²SCAN single point with electric field gradients, 2 runs (20 atoms, spin-polarised): 81 s (288 k-points) and 2.8 min (648 k-points) on 16 vCPUs (AMD EPYC).", "r²SCAN single point (20 atoms, 288 k-points, spin-polarised): 97 s on 16 vCPUs (AMD EPYC).", "Together these used 92 vCPU-minutes."]}}